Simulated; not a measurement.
{"formula": "Ge2TeSe", "space_group": "R3m", "property": "point defect", "of": {"defect": "interstitial Se"}, "method": {"name": "HSE06 supercell at one k-point, with the atoms held where r²SCAN+rVV10 left them after a search in PBEsol, and corrected for its size", "program": "VASP 6.6.1, with our DFT code for the band gap and the permittivities, and pydefect 0.10.1 for the correction", "known_error": "This sort of defect wasn't checked systematically, but donors' levels deeper than 0.1 eV were 0.3 eV from measured ones on average, and anion vacancies' 0.5 eV."}, "notes": ["Charges from 0 to −2 were calculated, in a supercell of 48 atoms whose images lie 11.4 Å apart. There, at one mean-value k-point, away from Γ, VASP relaxed nine defect structures with PBEsol, and then, with r²SCAN+rVV10, the best at each charge that the defect held. A relaxation stops, often at its first step in the second functional, once it is predicted to gain under 4 meV more in the first or 8 meV in the second, and that gain is counted. One that runs out of steps may have up to 50 meV left. The size correction (after Kumagai and Oba) uses a static permittivity of 16 to 26 by axis.", "Only its likeliest places were calculated, so a lower one may have been missed. Only the nearest neighbours are listed, so longer bonds may be left out.", "A shallow level's depth isn't the hybrid's own, since the model takes its mass and permittivity from the study in r²SCAN.", "The remaining notes are on the crystal's structure and ground state.", "With spin–orbit coupling a gap in r²SCAN+rVV10 is usually too narrow, so it needn't be nearer the real one than the gap without."], "caution": "The crystal's structure or ground state is in some doubt; see the notes after the results.", "values": {"host_band_gap_eV": 0.45, "stable_charges": [0, -1, -2], "further_charges_may_be_stable": true, "transition_levels": [{"charges": "0/-1", "above_valence_band_eV": 0.01, "below_conduction_band_eV": 0.44, "kind": "shallow acceptor"}, {"charges": "-1/-2", "above_valence_band_eV": 0.04, "below_conduction_band_eV": 0.41, "kind": "shallow acceptor"}]}, "structure": {"cell": {"a": 3.941, "c": 23.933}, "sites": [["Ge", "3a", 0, 0, 0], ["Ge", "3a", 0, 0, 0.17], ["Te", "3a", 0, 0, 0.5681], ["Se", "3a", 0, 0, 0.3864]], "relaxed_in": "r²SCAN+rVV10", "starting_structure": "a calculated one from the Alexandria database"}, "ground_state": {"method": "r²SCAN+rVV10", "program": "our DFT code", "energy_above_hull_meV_per_atom": 85, "magnetic_order": "none"}, "notes_on_the_results": {"notes": ["VASP then ran HSE06 on three of the defect's structures and on the perfect cell, with the atoms held. Those are the states that were stable in r²SCAN or might become so, and the hybrid hasn't tested any other charge. The valence-band top is the perfect cell's highest level, moved by r²SCAN's step from its k-point to the true top, and the gap of 0.5 eV is HSE06's by our DFT code. These values leave out spin–orbit coupling, which narrows the ground state's gap by 0.14 eV.", "As the Fermi level rises through the gap, the defect's charge goes from 0 to −1, then −2. (0/−1) is shallow: no deeper state of its hole was found, and a hydrogen-like model with a calculated band mass of 0.4 free-electron masses binds it by roughly 0.011 eV. (−1/−2) is shallow: no deeper state of its hole was found, and a hydrogen-like model with a calculated band mass of 0.4 free-electron masses binds it by roughly 0.044 eV. No positive state was found to be stable in the gap.", "Counting from the valence-band top, the study from r²SCAN+rVV10's energies, in the same gap, has (0/−1) shallow, about 0.011 eV from the valence-band top by a hydrogen-like model; (−1/−2) shallow, about 0.044 eV from the valence-band top by a hydrogen-like model.", "At a charge of −2, it has 2 Ge at 2.38 to 2.48 Å, and one Ge atom has moved 1.4 Å away from it.", "No run was made at a positive charge, since the search stops where PBEsol shows no level of the defect's own for more holes, so such a state isn't ruled out.", "The remaining notes are on the crystal's structure and ground state.", "Another structure of this formula, one from the Materials Project in space group R-3m, whose strongest bonds, judged by their lengths, form a three-dimensional network, lies 11 meV per atom below the crystal.", "In r²SCAN+rVV10, a gap as narrow as this crystal's is often half the real one, or less."]}, "run_times": {"this_property": ["Our DFT code, r²SCAN single point, 2 runs (4 atoms): 5 s (100 k-points) and 7 s (432 k-points) on 4 vCPUs (AMD EPYC).", "Our DFT code, r²SCAN single point with band energies, 6 runs (4 atoms, 256 k-points): from 6 s (bands at 23 k-points) to 10 s (bands at 152 k-points) on 4 vCPUs (AMD EPYC), summing to 45 s.", "Our DFT code, HSE06 single point with band energies (4 atoms, 196 k-points, bands at 6 k-points): 80 s on 16 vCPUs (AMD EPYC).", "Our DFT code, r²SCAN DFPT Γ-point phonons, permittivity and Born charges with their ground state (4 atoms, 256 k-points, 864-point k-mesh for the density and further k-points of its own for the field's response): 37 s on 16 vCPUs (AMD EPYC).", "pydefect, finite-size charge corrections, 8 runs: 2 to 3 s each on 4 vCPUs (AMD EPYC), summing to 21 s.", "Its runs, timed or not, include those on the perfect crystal, and the semilocal search for the defect's structures."]}}